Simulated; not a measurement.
{"formula": "Sc4RuAl3", "space_group": "P4/mmm", "property": "Raman spectrum", "method": {"name": "harmonic modes at Γ, from force constants by perturbation theory in r²SCAN", "program": "The DFT code, with our own scripts for the modes and their symmetries", "known_error": "In our tests on 8 metals, half of 23 measured Raman lines were met within 2.1%, but three were 13 to 15% off."}, "notes": ["The lines' areas aren't calculated.", "The k-points can move a metal's low modes far: in our tests a denser mesh raised one by half in one metal, and made a large imaginary one real in another."], "caution": "Some of these results are doubtful; see the notes after them.", "values": {"lines_allowed_by_symmetry": 6, "strongest_line_cm-1": null, "strongest_line_percent_of_area": null, "strongest_line_efficiency_1e-9_per_cm_per_sr": null, "total_efficiency_1e-9_per_cm_per_sr": null, "lines": [{"frequency_cm-1": 112, "symmetry": "Eg", "kinetic_energy_and_motion": "Sc 73%, Al 27%"}, {"frequency_cm-1": 147, "symmetry": "A1g", "kinetic_energy_and_motion": "Sc 52%, Al 48%"}, {"frequency_cm-1": 189, "symmetry": "Eg", "kinetic_energy_and_motion": "Sc 100%"}, {"frequency_cm-1": 269, "symmetry": "A1g", "kinetic_energy_and_motion": "Sc 68%, Al 32%"}, {"frequency_cm-1": 284, "symmetry": "Eg", "kinetic_energy_and_motion": "Al 72%, Sc 28%"}, {"frequency_cm-1": 323, "symmetry": "A1g", "kinetic_energy_and_motion": "Sc 80%, Al 20%"}], "optical_modes_by_where_symmetry_allows_them": {"Raman": "3A1g + 3Eg", "infrared": "4A2u + 4Eu"}}, "structure": {"cell": {"a": 3.308, "c": 13.53}, "sites": [["Sc", "2g", 0, 0, 0.1103], ["Sc", "2g", 0, 0, 0.3692], ["Ru", "1c", 0.5, 0.5, 0], ["Al", "1d", 0.5, 0.5, 0.5], ["Al", "2h", 0.5, 0.5, 0.2389]], "relaxed_in": "r²SCAN", "starting_structure": "a calculated one from the Alexandria database"}, "ground_state": {"method": "r²SCAN", "program": "dft", "energy_above_hull_meV_per_atom": 2, "magnetic_order": "none"}, "notes_on_the_results": {"notes": ["In r²SCAN the crystal has no gap, so any laser would be in resonance.", "A separate calculation of its harmonic spectrum, by frozen waves, found no imaginary mode at its own wavevectors."]}, "run_times": {"this_property": ["r²SCAN DFPT Γ-point phonons with their ground state (8 atoms, 576 k-points): 4.4 min on 16 vCPUs (Intel Xeon)."]}}